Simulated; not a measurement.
{"formula": "Mn7W(PO4)12", "space_group": "P1", "property": "magnetic ground state among collinear orders", "method": {"name": "r²SCAN+U (U = 1.7 eV on Mn and 3 eV on W)", "program": "dft", "known_error": "On oxides and halides with a U in our tests, it told rightly whether a magnet has a net moment or is an antiferromagnet in 158 of 184, missed measured ordered moments by 0.3 μB on average, and gave an order to 10 of 11 that really have none. Its competing phases and elements may have used any of our builds. Put on one zero, their energies agreed within 0.13 meV per atom in nine of ten, but about one magnetic run in fifty ended in another state."}, "notes": ["The moments are spins alone, and a site's is that within a sphere whose radius is about 0.4 of its atom's shortest bond.", "A label such as Mn1 counts that element's sites, in the structure's order.", "The values with spin–orbit coupling rest on a further run, with no atom moved and the spins started along c. All the others leave it out."], "caution": "Some of these results are doubtful; see the notes after them.", "structure": {"cell": {"a": 8.159, "b": 8.399, "c": 11.45, "alpha": 89.88, "beta": 89.31, "gamma": 89.89}, "sites": [["Mn", "1a", 0, 0, 0], ["Mn", "1a", -0.0011, 0.5026, 0.2618], ["Mn", "1a", 0.0061, 0.0632, 0.492], ["Mn", "1a", 0.4994, 0.0049, 0.2623], ["Mn", "1a", 0.506, 0.5594, 0.4953], ["Mn", "1a", 0.502, 0.5019, 0.9934], ["Mn", "1a", 0.9969, 0.563, 0.7654], ["W", "1a", 0.4998, 0.0634, 0.7579], ["P", "1a", 0.1315, 0.9109, 0.7327], ["P", "1a", 0.14, 0.6465, 0.0247], ["P", "1a", 0.2158, 0.7833, 0.3677], ["P", "1a", 0.2862, 0.2831, 0.3881], ["P", "1a", 0.3527, 0.1523, 0.0313], ["P", "1a", 0.3598, 0.4308, 0.735], ["P", "1a", 0.643, 0.6456, 0.2281], ["P", "1a", 0.6453, 0.9088, 0.5132], ["P", "1a", 0.7232, 0.778, 0.8755], ["P", "1a", 0.7897, 0.2866, 0.8921], ["P", "1a", 0.8566, 0.4144, 0.5277], ["P", "1a", 0.8622, 0.1482, 0.2366], ["O", "1a", 0.021, 0.0093, 0.6545], ["O", "1a", 0.026, 0.5968, 0.9251], ["O", "1a", 0.0653, 0.7026, 0.3177], ["O", "1a", 0.0853, 0.8124, 0.0652], ["O", "1a", 0.1092, 0.9548, 0.8597], ["O", "1a", 0.1205, 0.5291, 0.1257], ["O", "1a", 0.1293, 0.7312, 0.7145], ["O", "1a", 0.1607, 0.9011, 0.462], ["O", "1a", 0.1792, 0.1045, 0.065], ["O", "1a", 0.1808, 0.4216, 0.7734], ["O", "1a", 0.1833, 0.4042, 0.3233], ["O", "1a", 0.1894, 0.2019, 0.4892], ["O", "1a", 0.3125, 0.8632, 0.2659], ["O", "1a", 0.3138, 0.9572, 0.7018], ["O", "1a", 0.3267, 0.6628, 0.4277], ["O", "1a", 0.3212, 0.6485, 0.9861], ["O", "1a", 0.3451, 0.1634, 0.2953], ["O", "1a", 0.3625, 0.3333, 0.0355], ["O", "1a", 0.3795, 0.5391, 0.6299], ["O", "1a", 0.3899, 0.1016, 0.9022], ["O", "1a", 0.4136, 0.2579, 0.6997], ["O", "1a", 0.4368, 0.3608, 0.4411], ["O", "1a", 0.4777, 0.478, 0.8314], ["O", "1a", 0.4788, 0.0616, 0.1032], ["O", "1a", 0.5245, 0.5463, 0.155], ["O", "1a", 0.5254, 0.9601, 0.4195], ["O", "1a", 0.5759, 0.8649, 0.8165], ["O", "1a", 0.5966, 0.7464, 0.5606], ["O", "1a", 0.6126, 0.0279, 0.6166], ["O", "1a", 0.6172, 0.6049, 0.3569], ["O", "1a", 0.621, 0.8263, 0.2109], ["O", "1a", 0.6557, 0.6616, 0.9649], ["O", "1a", 0.6784, 0.4508, 0.564], ["O", "1a", 0.6801, 0.3536, 0.9896], ["O", "1a", 0.6819, 0.1448, 0.2772], ["O", "1a", 0.6834, 0.1666, 0.8194], ["O", "1a", 0.8129, 0.9065, 0.9414], ["O", "1a", 0.8209, 0.6088, 0.1937], ["O", "1a", 0.8192, 0.7078, 0.7719], ["O", "1a", 0.8254, 0.918, 0.4801], ["O", "1a", 0.8456, 0.4037, 0.7992], ["O", "1a", 0.8736, 0.2326, 0.5428], ["O", "1a", 0.8805, 0.0301, 0.1363], ["O", "1a", 0.8861, 0.4606, 0.4009], ["O", "1a", 0.9106, 0.3157, 0.1963], ["O", "1a", 0.9353, 0.1999, 0.9423], ["O", "1a", 0.9743, 0.5093, 0.6048], ["O", "1a", 0.9812, 0.0995, 0.334]], "relaxed_in": "r²SCAN+U (U = 1.7 eV on Mn and 3 eV on W)", "starting_structure": "a calculated one from the Alexandria database"}, "values": {"magnetic_order": "ferrimagnetic", "kind_of_order_is_decided_in_this_method": false, "net_moment_μB_per_formula_unit": 5.0, "magnetisation_T": 0.074, "site_moments_μB": {"Mn1": 2.49, "Mn2": -2.51, "Mn3": 2.55, "Mn4": -2.6, "Mn5": 2.48, "Mn6": 2.59, "Mn7": -2.56, "O2": 0.06, "O3": 0.03, "O4": 0.07, "O8": 0.07, "O9": 0.03, "O11": 0.05, "O12": 0.06, "O13": 0.16, "O15": 0.14, "O16": 0.05, "O17": 0.07, "O25": 0.04, "O30": 0.09, "O31": 0.1, "O33": 0.04, "O35": 0.03, "O38": 0.08, "O42": 0.07, "O45": 0.08, "O47": 0.06, "O48": 0.06}, "spin_polarisation_at_fermi_level_percent": -92, "whole_band_gap_of_the_insulating_spin_eV": 2.09, "with_spin_orbit": {"sizes_of_spin_moments_μB": {"Mn": {"from": 2.48, "to": 2.6}, "O": {"from": 0.0, "to": 0.16}}, "net_spin_moment_μB_per_formula_unit": 5.0}, "without_it_on_the_same_k_points": {"sizes_of_spin_moments_μB": {"Mn": {"from": 2.48, "to": 2.6}, "O": {"from": 0.0, "to": 0.16}}, "net_spin_moment_μB_per_formula_unit": 5.0}, "list_of_orders": [{"order": "parallel spins", "energy_meV_per_magnetic_atom": 0}, {"order": "spins opposed in all of the Mn2–Mn3 pairs at 4.52 Å, none of the Mn1–Mn7 pairs at 4.55 Å, none of the Mn4–Mn5 pairs at 4.57 Å and none of the Mn3–Mn4 pairs at 4.78 Å", "energy_meV_per_magnetic_atom": 0.5}, {"order": "spins opposed in all of the Mn2–Mn3 pairs at 4.52 Å, none of the Mn1–Mn7 pairs at 4.55 Å, all of the Mn4–Mn5 pairs at 4.57 Å and all of the Mn3–Mn4 pairs at 4.78 Å", "energy_meV_per_magnetic_atom": 0.8}, {"order": "the ground state's order (spins opposed in all of the Mn2–Mn3 pairs at 4.52 Å, all of the Mn1–Mn7 pairs at 4.55 Å, all of the Mn4–Mn5 pairs at 4.57 Å and all of the Mn3–Mn4 pairs at 4.78 Å)", "energy_meV_per_magnetic_atom": 1.1}]}, "ground_state": {"method": "r²SCAN+U", "program": "dft", "energy_above_hull_meV_per_atom": 51}, "notes_on_the_results": {"notes": ["By their coarse meshes of k-points, the list's energies can be several meV off.", "The polarisation is averaged over about 0.1 eV, and is negative since it favours the minority spin.", "The magnetic order is undecided, since the lowest states are too close to rank with confidence. One of them has a net moment of 13.0 μB per formula unit, and the values are for another. Spins are opposed in all of the Mn2–Mn3 pairs at 4.53 Å and in all of the Mn1–Mn7 pairs at 4.55 Å.", "This is the lowest state found from 56 collinear starts. The list's distances and energies, per Mn, are from rougher runs with fewer k-points, on the structure relaxed from parallel spins. With the two compared states relaxed and with the full k-points, this state lies 2.7 meV per Mn below parallel spins. The list leaves out further states, from +1.6 up.", "The electrons with a U may settle in several states, and this is the lowest that a search found in this cell.", "The ground state's Fermi level lies about 0.1 eV below a gap of about 1.7 eV, with 2 holes between them for every 68 atoms. A functional without exact exchange, or a high symmetry, can spread out a carrier that the real crystal traps. It is a half-metal, with its gap in the majority spin. The polarisation's average reaches an edge of that gap, so the polarisation isn't a half-metal's 100% in the other spin, and the crystal may only be near one.", "The crystal comes out as a metal with its U, which suits insulators: a U favours moments, and an order of charges or orbitals that would open a gap can be missed."]}}